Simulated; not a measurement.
{"film": "amorphous In–Ga–Zn oxide (In:Ga:Zn = 1:1:2)", "defect": "two H in an oxygen vacancy", "method": "Plane-wave PAW DFT in VASP 6.6.1, with the potentials In_d, Ga_d_GW, Zn, O and H, at 450 eV, in a periodic amorphous cell of about 72 metal atoms, made self-consistent at the one k-point (¼, ¼, ¼). Each run begins with a rough one in PBEsol, which in a charged cell gives a BRMIX warning, as it starts from neutral atoms. Every run is a single point at a structure that r²SCAN relaxed in our DFT code, in a cell that a learned potential had quenched. A defect's structure is a minimum from a search about one site. It needn't be the lowest there, nor its charge the stable one. The cell has one defect for about 100 O, and a uniform background cancels any charge. Its O are matched to the perfect film's by the least movement, which also names any vacant site, and a distance from the defect is from the nearest of that site and its H. r²SCAN and LAK are meta-GGAs, and HSE06 is a screened hybrid. A shift is a core electron's binding energy, as XPS sees it, less its element's mean in the perfect cell. An initial-state shift has no hole, and is that of the depth of r²SCAN's 1s level, for the metals too. A shift with the hole comes from the cost in total energy of taking an electron from one atom's O 1s, In 3d, Ga 2p or Zn 2p shell and out of the cell, while the valence electrons relax, without spin, and the atoms and the other core electrons are held. That cost less the 1s level's depth is set against its mean over eight O, or two atoms of that metal, drawn at random from the perfect cell, and the difference is added to the initial-state shift. A defect's cell is aligned with the perfect one on the levels of the half of the atoms that lie furthest from the defect. The atoms described are any hydroxyl's O, the nearest metal to any H on metal and, where electrons are trapped, the nearby metal or pair of metals whose spheres gain most s electrons in r²SCAN. Beside an H, those must also match the metals that hold the electrons in our DFT code. If that leaves no O or no metal, the most changed one is added, which is that within 4 Å whose 1s level the defect moves most, up or down. In, Ga and Zn count as bonded to O within 2.65, 2.35 and 2.5 Å, and to H within 2.45, 2.2 and 2.25, and H to O within 1.3. Sites with no such form, which can be most of them, give no value. Two sites that lead to one form count once, and a quantity is over those that have it in all its methods.", "film's_making": "The film is modelled by 8 cubic, periodic and stoichiometric cells of 162 atoms, with no surface and no hydrogen of their own. A learned potential cooled each from a melt, at 30 K/ps from 1,900 to 700 K, at no pressure. Most compositions were cooled more slowly, but those like this one then tend to crystallise. r²SCAN relaxed the cells to zero pressure, though a cube keeps a shear stress of about 1 GPa, and aged them: it put a vacancy (neutral, and +2) or a proton at each O, or a hydride beside each metal atom, relaxed, undid that and relaxed again, and kept any form that was over 0.04 eV lower with no O–O or metal–metal bond. A wider search can still find lower ones. A sputtered or ALD film isn't made so, and its structure may differ.", "known_errors": "An initial-state shift can have the wrong sign beside a defect: in our first 450 or so defects, r²SCAN's hole added 0.4 to 1.0 eV at a hydroxyl, and took 0.3 to 1.0 eV from a metal with trapped electrons, 0.2 ± 0.1 from a hydride's metal and 0.1 ± 0.2 from an O beside a vacancy. Beside a charged defect that was alone, with no free carriers, the shifts would be roughly 0.2 eV higher for each positive charge and lower for each negative one, which can be 100% of them, and that isn't added. The few drawn atoms leave the zero of the shifts with a hole unsure by about 0.04 eV, or 8% of a shift of 0.5 eV. In five defects' cells, a cutoff of 600 eV or four k-points moved r²SCAN's shifts by at most 0.01 eV, or 2% of their mean size. Between gases, such shifts were within about 5% of those of PySCF with all electrons, though each metal had only two or three gases. No larger cell was tried, and no second code has repeated a film.", "lab_check": "Against hydroxyls' measured O 1s shifts in eight crystalline hydroxides and oxyhydroxides, r²SCAN's were 14% (0.16 eV) off on average, mostly too small, which passes our bar of 25%. LAK's and HSE06's were 12% off. In amorphous InGaZnO₄, ZnGa₂O₄ and ZnAl₂O₄, seven separations of O 1s from a metal's line, less the same in that metal's own oxide, were 92% (0.23 eV) off in r²SCAN, which misses that bar, though the sources themselves scatter by 0.1 to 0.3 eV. The shifts of metal–metal bonds in GaSe and InSe had the right sign and were 33% too small, but are too few for a test. No shift at a vacancy or a hydride was checked.", "summary_of": "XPS shifts", "density_g/cm³": 5.67, "cells": 8, "the In 3d shift of the nearest metal to an H on metal at charge 0, with the hole, in eV": {"values": 7, "how_many_of_those_are_of_a_form_that": {"leaves a lasting rearrangement of the film": 2}, "mean": {"r²SCAN": 0.23, "LAK": 0.23, "HSE06": 0.25}, "standard_deviation": {"r²SCAN": 0.17, "LAK": 0.15, "HSE06": 0.21}, "least": {"r²SCAN": 0.12, "LAK": 0.12, "HSE06": 0.08}, "most": {"r²SCAN": 0.59, "LAK": 0.54, "HSE06": 0.67}}, "the O 1s shift of a hydroxyl's O at charge +2, with the hole, in eV": {"values": 8, "how_many_of_those_are_of_a_form_that": {"leaves a lasting rearrangement of the film": 1}, "mean": {"r²SCAN": 1.65, "LAK": 1.8, "HSE06": 1.68}, "standard_deviation": {"r²SCAN": 0.32, "LAK": 0.3, "HSE06": 0.33}, "least": {"r²SCAN": 1.12, "LAK": 1.3, "HSE06": 1.16}, "most": {"r²SCAN": 1.98, "LAK": 2.14, "HSE06": 2.05}}, "the O 1s shift of the most changed O within 4 Å at charge 0, with the hole, in eV": {"values": 8, "how_many_of_those_are_of_a_form_that": {"leaves a lasting rearrangement of the film": 2}, "mean": {"r²SCAN": -0.1, "LAK": -0.11, "HSE06": -0.11}, "standard_deviation": {"r²SCAN": 0.45, "LAK": 0.46, "HSE06": 0.47}, "least": {"r²SCAN": -0.81, "LAK": -0.82, "HSE06": -0.85}, "most": {"r²SCAN": 0.31, "LAK": 0.34, "HSE06": 0.35}}, "the Zn 2p shift of the nearest metal to an H on metal at charge +2, with the hole, in eV": {"values": 6, "how_many_of_those_are_of_a_form_that": {"leaves a lasting rearrangement of the film": 1}, "mean": {"r²SCAN": 0.41, "LAK": 0.37, "HSE06": 0.43}, "standard_deviation": {"r²SCAN": 0.2, "LAK": 0.21, "HSE06": 0.21}, "least": {"r²SCAN": 0.01, "LAK": -0.04, "HSE06": 0.02}, "most": {"r²SCAN": 0.59, "LAK": 0.57, "HSE06": 0.63}}, "the Zn 2p shift of the nearest metal to an H on metal at charge 0, with the hole, in eV": {"values": 7, "how_many_of_those_are_of_a_form_that": {"leaves a lasting rearrangement of the film": 1}, "mean": {"r²SCAN": 0.09, "LAK": 0.05, "HSE06": 0.08}, "standard_deviation": {"r²SCAN": 0.35, "LAK": 0.38, "HSE06": 0.35}, "least": {"r²SCAN": -0.56, "LAK": -0.67, "HSE06": -0.57}, "most": {"r²SCAN": 0.48, "LAK": 0.44, "HSE06": 0.51}}, "the change from the perfect film in the mean initial-state shift of the O other than a hydroxyl's within 4 Å of the defect at charge +2, in eV": {"values": 8, "how_many_of_those_are_of_a_form_that": {"leaves a lasting rearrangement of the film": 1}, "mean": {"r²SCAN": 0.19}, "standard_deviation": {"r²SCAN": 0.08}, "least": {"r²SCAN": 0.02}, "most": {"r²SCAN": 0.29}}, "the change from the perfect film in the mean initial-state shift of the O within 4 Å of the defect at charge 0, in eV": {"values": 8, "how_many_of_those_are_of_a_form_that": {"leaves a lasting rearrangement of the film": 2}, "mean": {"r²SCAN": 0.03}, "standard_deviation": {"r²SCAN": 0.05}, "least": {"r²SCAN": -0.06}, "most": {"r²SCAN": 0.1}}, "the change from the perfect film in the number of the cell's O other than a hydroxyl's with an initial-state shift of over +0.8 eV at charge +2": {"values": 8, "how_many_of_those_are_of_a_form_that": {"leaves a lasting rearrangement of the film": 1}, "mean": {"r²SCAN": 1.38}, "standard_deviation": {"r²SCAN": 0.92}, "least": {"r²SCAN": 0.0}, "most": {"r²SCAN": 2.0}}, "the change from the perfect film in the number of the cell's O with an initial-state shift of over +0.8 eV at charge 0": {"values": 8, "how_many_of_those_are_of_a_form_that": {"leaves a lasting rearrangement of the film": 2}, "mean": {"r²SCAN": 0.25}, "standard_deviation": {"r²SCAN": 0.71}, "least": {"r²SCAN": -1.0}, "most": {"r²SCAN": 1.0}}}